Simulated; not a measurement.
{"formula": "Ti4Cu2Ga5", "space_group": "P2/m", "property": "magnetic ground state among collinear orders", "method": {"name": "r²SCAN", "program": "dft", "known_error": "On metals with no moment on V to Ni or in an f shell in our tests, it told rightly whether a magnet has a net moment or is an antiferromagnet in 4 of 7, gave moments to 7 of 18 that have no magnetic order, and made weak magnets' moments several times too large. Its competing phases and elements may have used any of our builds. Put on one zero, their energies agreed within 0.13 meV per atom in nine of ten, but about one magnetic run in fifty ended in another state."}, "notes": ["The moments are spins alone, and a site's is that within a sphere whose radius is about 0.4 of its atom's shortest bond.", "A label such as Ti1 counts that element's sites, in the structure's order."], "caution": "Some of these results are doubtful; see the notes after them.", "values": {"magnetic_order": "antiferromagnetic", "kind_of_order_is_decided_in_this_method": true, "net_moment_μB_per_formula_unit": 0.0, "site_moments_μB": {"Ti1": [0.5, -0.5], "Ti2": [0.06, -0.06], "Cu": [0.03, -0.03]}, "list_of_orders": [{"order": "the ground state's order (spins opposed in all of the Ti1–Ti1 pairs at 3.02 Å, none at 3.94 Å and none at 8.40 Å)", "energy_meV_per_magnetic_atom": -2.9}, {"order": "spins opposed in all of the Ti1–Ti1 pairs at 3.02 Å, none at 3.94 Å and all at 8.40 Å", "energy_meV_per_magnetic_atom": -2.0}, {"order": "spins opposed in all of the Ti1–Ti1 pairs at 3.02 Å, all at 3.94 Å and none at 8.40 Å (0.3 μB on Ti)", "energy_meV_per_magnetic_atom": -1.4}, {"order": "spins opposed in all of the Ti1–Ti1 pairs at 3.02 Å, all at 3.94 Å and all at 8.40 Å (0.3 μB on Ti)", "energy_meV_per_magnetic_atom": -0.3}, {"order": "no moments", "energy_meV_per_magnetic_atom": 0}]}, "structure": {"cell": {"a": 6.67, "b": 2.836, "c": 8.757, "beta": 94.05}, "sites": [["Ti", "2m", 0.221, 0, 0.5558], ["Ti", "2m", 0.3362, 0, 0.1106], ["Cu", "2n", 0.4417, 0.5, 0.3664], ["Ga", "1b", 0, 0.5, 0], ["Ga", "2n", 0.0724, 0.5, 0.2996], ["Ga", "2n", 0.3124, 0.5, 0.8329]], "relaxed_in": "r²SCAN", "starting_structure": "a calculated one from the Alexandria database"}, "ground_state": {"method": "r²SCAN", "program": "dft", "energy_above_hull_meV_per_atom": 54}, "notes_on_the_results": {"notes": ["By their coarse meshes of k-points, the list's energies can be several meV off.", "Spins are parallel out to 2.84 Å, and opposed in all of the Ti1–Ti1 pairs at 3.04 Å and in none at 3.91 Å. The spins form (100) layers 2.9 to 3.7 Å apart, two up and two down. Only some starts reach its moments, and DFT often gives such a metal moments that the real one lacks, so this one's may not be real.", "This is the lowest state found from 19 collinear starts. The list's distances and energies, per magnetic atom, are from rougher runs with fewer k-points, on the structure relaxed from parallel spins. With the two compared states relaxed and with the full k-points, this state lies 7.4 meV per magnetic atom below the state without moments. The atoms that count as magnetic here are half of the Ti."]}}